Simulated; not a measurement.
{"formula": "Ni2Cu3In", "space_group": "P6/mmm", "property": "orbital make-up of the electronic states", "method": {"name": "r²SCAN, with Löwdin's projections of the states", "program": "our DFT code", "known_error": "In our tests on 61 crystals, our DFT code and VASP agreed within 0.05 eV on a centre and 1 point on a share nine times in ten, but another choice of orbitals often changes a share by 10 to 60% of itself, and typically moves a centre by 0.1 eV, or by 0.3 for an early metal's d and 0.7 for a metal's p."}, "notes": ["Our DFT code projects the states on free atoms' orbitals, made orthogonal by Löwdin's method, and our own script averages over energy, so counts and shares are approximate.", "A shell's centre is the mean energy of the middle 80% of its filled states, over all its element's atoms, and its marks are the means around their 10% and 90% points. Its count includes its share of the bonds, so a formally empty shell has one too.", "Energies are from the Fermi level, and states are counted down to −12 eV, or −17 for In 5s and In 5p. A shell may have gaps between its marks, so its centre is a mean and needn't be a level. Weight in a distant band can pull a mark far out, and the centre too.", "Densities of states are of both spins, and are converged to about 5%, except beside narrow peaks and in dips. Those at the Fermi level are averaged over about 0.1 eV, so beside a steep edge they take in its tail.", "The rest of the states lies in shells that aren't named, such as most elements' outer s, or in no orbital, as between the atoms. Most metals' empty p shells aren't projected on, so their neighbours' counts and shares take in part of that weight.", "These states are calculated without spin–orbit coupling, which would split In 5p."], "structure": {"cell": {"a": 4.722, "c": 4.1}, "sites": [["Ni", "2c", "1/3", "2/3", 0], ["Cu", "3g", 0.5, 0, 0.5], ["In", "1a", 0, 0, 0]], "relaxed_in": "r²SCAN", "starting_structure": "a calculated one from the Alexandria database"}, "values": {"filled_shells": {"Ni 3d": {"electrons_per_atom": 8.9, "centre_eV": -1.6, "lower_mark_eV": -3.5, "upper_mark_eV": -0.6}, "Cu 3d": {"electrons_per_atom": 9.8, "centre_eV": -2.99, "lower_mark_eV": -4.4, "upper_mark_eV": -1.4}, "In 5s": {"electrons_per_atom": 1.3, "centre_eV": -5.93, "lower_mark_eV": -8.4, "upper_mark_eV": -1.7}, "In 5p": {"electrons_per_atom": 2.4, "centre_eV": -3.74, "lower_mark_eV": -6.8, "upper_mark_eV": -0.8}}, "states_at_the_fermi_level_per_eV_per_atom": 0.47, "mean_states_per_eV_per_atom_in_ranges_from_the_fermi_level": {"−1.5 to 0 eV": 1.52, "−0.3 to 0 eV": 0.5, "0 to 0.3 eV": 0.41, "0 to 1.5 eV": 0.37}, "shares_at_the_fermi_level_percent": {"Ni 3d": 46, "In 5p": 17, "Cu 3d": 16, "In 5s": 2, "the rest": 19}, "states_at_the_fermi_level_per_eV_per_atom_of_its_element": {"Ni 3d": 0.64, "Cu 3d": 0.15, "In 5s": 0.057, "In 5p": 0.46}}, "ground_state": {"method": "r²SCAN", "program": "our DFT code", "energy_above_hull_meV_per_atom": 93, "magnetic_order": "none"}, "notes_on_the_results": {"notes": ["Within 1.5 eV of the Fermi level the density of states, per eV and atom and averaged over about 0.1 eV, is highest (2.46) at −1.05 eV. Within 1.5 eV of the Fermi level it is lowest (0.34) at the upper end of that range."]}, "run_times": {"this_property": ["Our DFT code, r²SCAN single point with density of states (6 atoms, 9×9×9 k-mesh, 16×16×16 k-mesh for the density of states): 25 s on 4 vCPUs (AMD EPYC)."]}}